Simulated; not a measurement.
{"formula": "MnCO3", "space_group": "R-3c", "property": "surface energy and band edges", "of": {"face": "(0 1 -1 2)", "termination": "half a plane of CO, with O at 0.98 Å beneath it as cut"}, "method": {"name": "r²SCAN+U (U = 1.7 eV on Mn) on a slab, with HSE06 for the band edges that are marked so", "program": "dft", "known_error": "Magnets with a gap are untested, and on ten faces of other crystals ionisation energies were on average 0.8 eV too low in r²SCAN and 0.4 eV off in HSE06, and up to 1.7 and 1.1 too low. No slab in those tests had a U."}, "notes": ["The slab was started in the crystal's magnetic order, and no other was tried at the face.", "The band edges are the crystal's own, and leave out the face's states in the gap.", "The moments are sizes, for each element's outermost atoms, however deep those lie. Each is within a sphere whose radius is about 0.4 of its atom's shortest bond, so a change in that bond at the face changes the value by that alone.", "The cut leaves half of one plane on each side, and a face that ends in a whole plane can have very different values.", "The cut breaks 7.1 C–O (1.29 Å) and 7.1 Mn–O (2.20 Å) bonds per nm², for the two new faces together.", "With a U, the d or f electrons at a face may have several states, and no other was sought.", "The slab is bare and stoichiometric. A learned potential (PET-OMat) chose its cut and starting positions, from which r²SCAN+U relaxed it, with its middle held. A reconstruction may have been missed.", "The remaining notes are on the crystal's structure and ground state.", "In our tests on oxides of divalent Mn or Ni, the gap in r²SCAN with a U was mostly too narrow, by up to 1.8 eV.", "r²SCAN+U can choose the wrong magnetic order, or give one to a crystal that really has none."], "caution": "Some of these results are doubtful; see the notes after them.", "values": {"surface_energy_J_per_m2": 0.78, "ionisation_energy_eV": 7.05, "electron_affinity_eV": 2.73, "ionisation_energy_hse06_eV": 7.82, "electron_affinity_hse06_eV": 2.39, "gap_at_face_eV": 3.92, "filled_surface_states_above_valence_top_eV": 0.31, "empty_surface_states_below_conduction_bottom_eV": 0.1, "tensile_surface_stress_averaged_over_directions_N_per_m": 0.9, "outer_atoms_move_out_from_slab_middle_A": {"O": -0.27, "C": -0.64}, "moment_within_spheres_of_topmost_atoms_μB": {"Mn": 4.21}, "their_moment_within_spheres_in_the_crystal_μB": {"Mn": 4.31}}, "structure": {"cell": {"a": 4.788, "c": 15.629}, "sites": [["Mn", "6b", 0, 0, 0], ["C", "6a", 0, 0, 0.25], ["O", "18e", 0.2686, 0, 0.25]], "relaxed_in": "r²SCAN+U (U = 1.7 eV on Mn)", "starting_structure": "a measured one from the Crystallography Open Database", "slab": {"atoms": 50, "thickness_A": 18.3, "surface_cell": {"a": 4.79, "b": 5.9, "gamma": 90.0}}}, "ground_state": {"method": "r²SCAN+U", "program": "dft", "energy_above_hull_meV_per_atom": 0, "magnetic_order": "antiferromagnetic"}, "notes_on_the_results": {"notes": ["Relaxing forms new C–O bonds of 1.31 Å in place of severed ones.", "It moves O atoms by up to 1.2 Å, so the values are of a face that has rearranged, and may no longer end as it was cut."]}, "run_times": {"this_property": ["The learned potential PET-OMat, first guess at the structure, which DFT may not use (10 atoms): 7 s on 4 vCPUs (Intel Xeon).", "The learned potential PET-OMat, screening and relaxations of candidate slabs, 3 runs (at most 96 atoms): from 86 s (1 face) to 3.7 min (13 faces) on 16 vCPUs, summing to 7.1 min.", "r²SCAN+U relaxation in a fixed cell, 6 runs (spin-polarised, cell with vacuum): from 24 s (30 atoms, 12 k-points, 6 steps) to 2.5 min (100 atoms, 8 k-points, 8 steps) on 16 vCPUs (AMD EPYC), summing to 6.0 min.", "r²SCAN+U single point, 9 runs (spin-polarised, cell with vacuum): from 8 s (30 atoms, 9 k-points) to 77 s (100 atoms, 10 k-points) on 16 vCPUs (AMD EPYC), summing to 4.4 min.", "r²SCAN+U single point, 3 runs (spin-polarised): from 17 s (10 atoms, 135 k-points) to 28 s (20 atoms, 60 k-points) on 4 vCPUs (AMD EPYC), summing to 62 s.", "r²SCAN+U single point with band energies, 3 runs (spin-polarised, cell with vacuum): from 79 s (60 atoms, 15 k-points, bands at 29 k-points) to 2.1 min (100 atoms, 10 k-points, bands at 22 k-points) on 16 vCPUs (AMD EPYC), summing to 4.8 min.", "r²SCAN+U single point with band energies, 2 runs (10 atoms, bands at 1 k-point, spin-polarised): 10 s (4×4×4 k-mesh) and 11 s (108 k-points) on 4 vCPUs (AMD EPYC).", "HSE06 single point with band energies (10 atoms, 4×4×4 k-mesh, bands at 2 k-points, spin-polarised): 24 s on 16 vCPUs (AMD EPYC).", "HSE06 single point, 3 runs (spin-polarised, cell with vacuum): from 9.5 min (40 atoms, 6 k-points) to 45 min (60 atoms, 6 k-points) on 16 vCPUs (AMD EPYC), summing to 65 min.", "Together these used 23 vCPU-hours.", "These runs were for 3 cuts of its faces together."]}}